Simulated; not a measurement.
{"material": "amorphous Tb₀.₇Zr₀.₃O₁.₆₅ on GaAs", "family": "amorphous insulators on silicon, germanium and other cubic channels", "design": {"channel": "GaAs", "host": "Tb", "guest": "Zr", "share": 0.3, "nitrogen": 0}, "what": "one periodic stack of amorphous Tb₀.₇Zr₀.₃O₁.₆₅ and GaAs(001), with two interfaces", "formula": "Ga48Tb32Zr14As40O88", "method": "A stack is periodic, with two abrupt interfaces on GaAs(001), and has no native oxide, interlayer, hydrogen or fixed charge. Both of the channel's faces end in Ga. The insulator has just enough extra anions to take the electrons of the faces' cut bonds. The insulator was melted and quenched between the faces by the learned potential PET-MAD, with every mass set to 25 u, under restraints that keep the channel whole, its back bonds free of anions, the anions apart and the film unpolarised. Then r²SCAN relaxed it for up to about eight steps at one k-point, with the channel's inner planes held, and lined up the two sides by the potentials at their atoms. The insulator's edges are medians over 6 cells of the glass alone, which PET-MAD quenched and r²SCAN relaxed. They are from PBE0 with 1/ε∞ of exact exchange, in one snapshot of PET-MAD's zero-point and 300 K vibrations. The channel's edges are HSE06's at r²SCAN's lattice, with the valence edge raised as spin–orbit coupling raises r²SCAN's. The code is our DFT code, but for the channel's lattice and spin–orbit shift and the glass's ε∞, which are VASP's.", "check_against_measurements": {"summary": "This method failed its check, against internal photoemission from one group on 12 channels and photoemission from seven groups on silicon. Between channels, a change in the insulator's conduction edge over the channel's valence edge was 0.68 eV off (root mean square), where 0.5 was allowed and predicting no change gives 0.70. A change of insulator was 0.69 eV off for electrons, against 0.64, and 0.87 for holes, against 0.92. Without silica, both were about twice as far off as predicting no change. Against internal photoemission, the conduction edges of insulators other than silica lay 0.5 eV too low on silicon, on average, and 0.5 eV too high on germanium. Barriers for holes were 0.7 eV too high on average, and Al₂O₃'s and HfO₂'s on silicon 0.9 to 2.3 eV too high. Nine of the alloy channels weren't compared, SiGe among them. The channel's gap, which the barrier for electrons subtracts, is unchecked, as are the density, the permittivity and the bonds.", "properties": {}}, "known_limit": "Where our DFT code holds a lanthanide's 4f shell in the core, it uses pslibrary's PAW files with an added f projector. That projector was set by agreement with VASP, so a repeat in VASP isn't wholly independent.", "caveats": ["The potential feels no long-range field, and it sets where the ions near the interface end up, and so the interface's dipole. Melting eight pairs again in r²SCAN moved their mean barriers by up to 0.7 eV, and the standard errors leave that out.", "A stack has a gap if r²SCAN gives it over 0.3 eV at its one k-point. The others are averaged in, and the mean is unsound if they are the majority.", "The learned potential treated Tb as Y. DFT has Tb with its 4f shell in the core, so the edges leave out any 4f levels.", "By our own rule, a cell is partly crystallised if its cations' strongest Bragg peak is over half a perfect crystal's. Glassy ones have 0.15 to 0.4 of it, and some lie between.", "The hybrid's gaps of these glasses can miss those of real films by about 2 eV either way. Silica's is 9.9 eV against a measured 8.9 (Afanas'ev and Stesmans, 2000)."], "this_stack": {"electron_barrier_ev": 2.058, "hole_barrier_ev": 2.419, "r2scan_gap_at_one_k_point_ev": 1.754}, "mean_of_all_stacks": {"electron_barrier_ev": 1.912, "hole_barrier_ev": 2.565, "percent_with_a_gap": 100.0}, "partly_crystallised": false, "strongest_bragg_peak_of_the_cations": 0.332, "mean_atom_of_the_channel_faces": {"bonds_to_insulator_anions": 2.062, "bonds_to_insulator_cations": 0.0, "bonds_along_the_face": 0.0, "share_with_under_four_bonds": 0.0}, "largest_force_left_ev_angstrom": 0.035, "quench_ps": 13.8, "structure_from_learned_potential": {"lattice_angstrom": [[11.336, 0.0, 0.0], [0.0, 11.336, 0.0], [0.0, 0.0, 30.848]], "sites_fractional": [["Ga", 0.0384, 0.0411, 0.4605], ["Ga", 0.2561, 0.2591, 0.4496], ["Ga", 0.9644, 0.4859, 0.4542], ["Ga", 0.2745, 0.7937, 0.4588], ["Ga", 0.4817, 0.9991, 0.4573], ["Ga", 0.7901, 0.2608, 0.4676], ["Ga", 0.4804, 0.4563, 0.4762], ["Ga", 0.7619, 0.7373, 0.4701], ["As", 0.1219, 0.3873, 0.4104], ["As", 0.3821, 0.132, 0.4079], ["As", 0.1235, 0.8834, 0.4146], ["As", 0.3822, 0.627, 0.4203], ["As", 0.6291, 0.3725, 0.4213], ["As", 0.885, 0.1308, 0.4151], ["As", 0.6305, 0.8734, 0.4214], ["As", 0.8646, 0.6313, 0.4123], ["Ga", 0.0016, 0.2525, 0.3662], ["Ga", 0.2511, 0.0022, 0.3664], ["Ga", 0.0005, 0.7529, 0.368], ["Ga", 0.257, 0.5124, 0.3681], ["Ga", 0.5113, 0.2591, 0.3675], ["Ga", 0.75, 0.9999, 0.3709], ["Ga", 0.5047, 0.7522, 0.3708], ["Ga", 0.7409, 0.4976, 0.3691], ["As", 0.125, 0.125, 0.3216], ["As", 0.375, 0.375, 0.3216], ["As", 0.125, 0.625, 0.3216], ["As", 0.375, 0.875, 0.3216], ["As", 0.625, 0.125, 0.3216], ["As", 0.875, 0.375, 0.3216], ["As", 0.625, 0.625, 0.3216], ["As", 0.875, 0.875, 0.3216], ["Ga", 0.0, 0.0, 0.2756], ["Ga", 0.25, 0.25, 0.2756], ["Ga", 0.0, 0.5, 0.2756], ["Ga", 0.25, 0.75, 0.2756], ["Ga", 0.5, 0.0, 0.2756], ["Ga", 0.75, 0.25, 0.2756], ["Ga", 0.5, 0.5, 0.2756], ["Ga", 0.75, 0.75, 0.2756], ["As", 0.125, 0.375, 0.2297], ["As", 0.375, 0.125, 0.2297], ["As", 0.125, 0.875, 0.2297], ["As", 0.375, 0.625, 0.2297], ["As", 0.625, 0.375, 0.2297], ["As", 0.875, 0.125, 0.2297], ["As", 0.625, 0.875, 0.2297], ["As", 0.875, 0.625, 0.2297], ["Ga", 0.0, 0.25, 0.1837], ["Ga", 0.25, 0.0, 0.1837], ["Ga", 0.0, 0.75, 0.1837], ["Ga", 0.25, 0.5, 0.1837], ["Ga", 0.5, 0.25, 0.1837], ["Ga", 0.75, 0.0, 0.1837], ["Ga", 0.5, 0.75, 0.1837], ["Ga", 0.75, 0.5, 0.1837], ["As", 0.125, 0.125, 0.1378], ["As", 0.375, 0.375, 0.1378], ["As", 0.125, 0.625, 0.1378], ["As", 0.375, 0.875, 0.1378], ["As", 0.625, 0.125, 0.1378], ["As", 0.875, 0.375, 0.1378], ["As", 0.625, 0.625, 0.1378], ["As", 0.875, 0.875, 0.1378], ["Ga", 0.9968, 0.003, 0.0916], ["Ga", 0.2459, 0.2584, 0.0894], ["Ga", 0.0054, 0.4975, 0.0917], ["Ga", 0.2555, 0.7441, 0.0907], ["Ga", 0.4979, 0.0048, 0.0925], ["Ga", 0.7549, 0.2447, 0.0914], ["Ga", 0.5014, 0.4967, 0.0896], ["Ga", 0.7564, 0.7453, 0.0922], ["As", 0.1345, 0.3961, 0.0388], ["As", 0.3713, 0.1313, 0.0446], ["As", 0.1218, 0.8717, 0.0492], ["As", 0.3861, 0.625, 0.039], ["As", 0.6244, 0.3604, 0.0452], ["As", 0.8883, 0.1354, 0.0412], ["As", 0.6425, 0.8892, 0.051], ["As", 0.8903, 0.6254, 0.0459], ["Ga", 0.0051, 0.2763, 0.9925], ["Ga", 0.2585, 0.9828, 0.0059], ["Ga", 0.0296, 0.7409, 0.9963], ["Ga", 0.237, 0.5459, 0.9837], ["Ga", 0.5169, 0.2232, 0.995], ["Ga", 0.7429, 0.0261, 0.9994], ["Ga", 0.501, 0.7925, 0.0074], ["Ga", 0.7766, 0.4751, 0.0102], ["O", 0.7758, 0.9903, 0.9423], ["Tb", 0.2177, 0.53, 0.4986], ["O", 0.6016, 0.0918, 0.9794], ["O", 0.4689, 0.8247, 0.551], ["O", 0.6737, 0.9518, 0.5976], ["O", 0.1074, 0.204, 0.9522], ["Zr", 0.4556, 0.4603, 0.7627], ["Tb", 0.8112, 0.7081, 0.7393], ["Tb", 0.6564, 0.8049, 0.5554], ["O", 0.7191, 0.9199, 0.8708], ["Tb", 0.6681, 0.972, 0.806], ["Tb", 0.7834, 0.4247, 0.9138], ["Zr", 0.9708, 0.5698, 0.8237], ["O", 0.4246, 0.555, 0.5257], ["O", 0.0322, 0.5738, 0.4984], ["Tb", 0.3621, 0.9992, 0.5499], ["Tb", 0.2861, 0.8516, 0.66], ["Zr", 0.1262, 0.0744, 0.7461], ["O", 0.0796, 0.2113, 0.7867], ["Zr", 0.8481, 0.8218, 0.9022], ["Tb", 0.1602, 0.5592, 0.6402], ["Tb", 0.0154, 0.8084, 0.5433], ["Tb", 0.2839, 0.2814, 0.9226], ["O", 0.1415, 0.3564, 0.5358], ["O", 0.347, 0.9268, 0.4812], ["O", 0.7983, 0.4668, 0.5871], ["Tb", 0.8487, 0.6224, 0.6335], ["O", 0.5681, 0.365, 0.5201], ["O", 0.3593, 0.3495, 0.8613], ["O", 0.6153, 0.4335, 0.7961], ["O", 0.2967, 0.0844, 0.774], ["O", 0.9432, 0.7367, 0.856], ["O", 0.4538, 0.274, 0.7788], ["O", 0.9187, 0.7726, 0.9566], ["O", 0.6717, 0.0332, 0.7307], ["O", 0.4493, 0.2105, 0.5829], ["O", 0.9542, 0.9623, 0.8867], ["Tb", 0.9307, 0.279, 0.8213], ["O", 0.2268, 0.5573, 0.5694], ["Tb", 0.7306, 0.4144, 0.7361], ["O", 0.3917, 0.6134, 0.7253], ["O", 0.2182, 0.7324, 0.5113], ["O", 0.9591, 0.0111, 0.73], ["O", 0.9837, 0.6575, 0.5842], ["Tb", 0.6336, 0.5184, 0.5588], ["Tb", 0.6725, 0.9072, 0.6681], ["O", 0.1572, 0.1542, 0.4785], ["Zr", 0.0942, 0.0677, 0.9039], ["Tb", 0.1995, 0.6179, 0.757], ["O", 0.6839, 0.5362, 0.9642], ["O", 0.1763, 0.0095, 0.6828], ["O", 0.8237, 0.0434, 0.6562], ["Tb", 0.8357, 0.0538, 0.5787], ["O", 0.3395, 0.3662, 0.4849], ["O", 0.8771, 0.3756, 0.9744], ["Zr", 0.3392, 0.7103, 0.5653], ["O", 0.1925, 0.9749, 0.9507], ["O", 0.3985, 0.6657, 0.9108], ["O", 0.8117, 0.1053, 0.8182], ["O", 0.7244, 0.2753, 0.6842], ["O", 0.229, 0.1365, 0.8695], ["Zr", 0.6517, 0.6028, 0.8258], ["Tb", 0.8598, 0.3114, 0.6311], ["O", 0.5474, 0.4366, 0.7051], ["O", 0.183, 0.864, 0.8767], ["O", 0.4469, 0.9045, 0.6986], ["O", 0.5954, 0.4881, 0.8807], ["O", 0.4606, 0.2598, 0.9416], ["Tb", 0.0503, 0.3555, 0.7237], ["O", 0.2644, 0.7918, 0.7897], ["O", 0.2624, 0.3744, 0.6314], ["O", 0.8317, 0.8246, 0.5152], ["Tb", 0.3161, 0.9607, 0.8284], ["Zr", 0.0967, 0.1835, 0.543], ["O", 0.2217, 0.1228, 0.5801], ["O", 0.9531, 0.2198, 0.5785], ["O", 0.5843, 0.7914, 0.9534], ["Tb", 0.4806, 0.7732, 0.7557], ["O", 0.9101, 0.4496, 0.8648], ["Tb", 0.3155, 0.542, 0.8617], ["O", 0.6602, 0.6725, 0.6082], ["Tb", 0.5528, 0.2921, 0.8533], ["Tb", 0.4619, 0.0816, 0.736], ["O", 0.994, 0.4585, 0.6319], ["Tb", 0.5696, 0.9802, 0.9186], ["Zr", 0.5961, 0.2033, 0.5433], ["O", 0.2597, 0.8638, 0.5875], ["O", 0.841, 0.7948, 0.6758], ["Zr", 0.2916, 0.8192, 0.9259], ["O", 0.1493, 0.6204, 0.8364], ["O", 0.7526, 0.162, 0.5133], ["O", 0.2006, 0.2359, 0.7192], ["O", 0.513, 0.4543, 0.6114], ["O", 0.4066, 0.9123, 0.8915], ["O", 0.4314, 0.1671, 0.6749], ["O", 0.4841, 0.9448, 0.7909], ["Tb", 0.9951, 0.9108, 0.6654], ["O", 0.0326, 0.4431, 0.7876], ["O", 0.7332, 0.2667, 0.8847], ["Zr", 0.5789, 0.6314, 0.926], ["O", 0.6709, 0.648, 0.5075], ["O", 0.3764, 0.8786, 0.9833], ["O", 0.5144, 0.0676, 0.5109], ["O", 0.1291, 0.7527, 0.6707], ["O", 0.0114, 0.0217, 0.5193], ["O", 0.2906, 0.4606, 0.7881], ["Zr", 0.0904, 0.8095, 0.822], ["Tb", 0.3519, 0.3862, 0.5715], ["O", 0.6208, 0.73, 0.7048], ["O", 0.8184, 0.5474, 0.6989], ["Zr", 0.8318, 0.1335, 0.714], ["O", 0.5842, 0.1, 0.8609], ["O", 0.7097, 0.6808, 0.8848], ["O", 0.9632, 0.1859, 0.8844], ["O", 0.9665, 0.2248, 0.6813], ["O", 0.6687, 0.7655, 0.7913], ["O", 0.1687, 0.6908, 0.9669], ["O", 0.4764, 0.6107, 0.8085], ["O", 0.8023, 0.5665, 0.7914], ["O", 0.3615, 0.6791, 0.6305], ["O", 0.1462, 0.5091, 0.706], ["Zr", 0.8062, 0.0963, 0.8821], ["Tb", 0.9792, 0.4689, 0.5561], ["O", 0.8858, 0.3801, 0.4901], ["Tb", 0.5166, 0.6013, 0.6638], ["O", 0.8563, 0.2837, 0.7559], ["Tb", 0.556, 0.2868, 0.6468], ["Tb", 0.2517, 0.1943, 0.6529], ["O", 0.1105, 0.9709, 0.8018], ["O", 0.9653, 0.9189, 0.5964], ["Tb", 0.2671, 0.2649, 0.8028], ["O", 0.6939, 0.22, 0.5978], ["O", 0.0076, 0.7085, 0.7725], ["O", 0.2554, 0.4687, 0.9317]]}, "structure_after_r2scan": {"lattice_angstrom": [[11.336, 0.0, 0.0], [0.0, 11.336, 0.0], [0.0, 0.0, 30.848]], "sites_fractional": [["Ga", 0.031, 0.0352, 0.4586], ["Ga", 0.2476, 0.2547, 0.4491], ["Ga", 0.9591, 0.4853, 0.452], ["Ga", 0.2699, 0.7911, 0.4607], ["Ga", 0.4778, 0.9911, 0.4575], ["Ga", 0.7837, 0.2604, 0.4648], ["Ga", 0.4715, 0.4542, 0.4754], ["Ga", 0.7483, 0.7305, 0.4676], ["As", 0.1172, 0.385, 0.4095], ["As", 0.3798, 0.1292, 0.409], ["As", 0.1212, 0.879, 0.4143], ["As", 0.3784, 0.6252, 0.4211], ["As", 0.6236, 0.3717, 0.4207], ["As", 0.8808, 0.1286, 0.4135], ["As", 0.6249, 0.8696, 0.4199], ["As", 0.8596, 0.6303, 0.4104], ["Ga", 0.9991, 0.2496, 0.3657], ["Ga", 0.2496, 0.0003, 0.367], ["Ga", 0.9989, 0.7507, 0.3677], ["Ga", 0.2548, 0.5102, 0.3685], ["Ga", 0.5081, 0.2562, 0.3676], ["Ga", 0.7479, 0.9977, 0.3704], ["Ga", 0.5011, 0.7488, 0.3703], ["Ga", 0.7381, 0.4942, 0.3684], ["As", 0.125, 0.125, 0.3216], ["As", 0.375, 0.375, 0.3216], ["As", 0.125, 0.625, 0.3216], ["As", 0.375, 0.875, 0.3216], ["As", 0.625, 0.125, 0.3216], ["As", 0.875, 0.375, 0.3216], ["As", 0.625, 0.625, 0.3216], ["As", 0.875, 0.875, 0.3216], ["Ga", 0.0, 0.0, 0.2756], ["Ga", 0.25, 0.25, 0.2756], ["Ga", 0.0, 0.5, 0.2756], ["Ga", 0.25, 0.75, 0.2756], ["Ga", 0.5, 0.0, 0.2756], ["Ga", 0.75, 0.25, 0.2756], ["Ga", 0.5, 0.5, 0.2756], ["Ga", 0.75, 0.75, 0.2756], ["As", 0.125, 0.375, 0.2297], ["As", 0.375, 0.125, 0.2297], ["As", 0.125, 0.875, 0.2297], ["As", 0.375, 0.625, 0.2297], ["As", 0.625, 0.375, 0.2297], ["As", 0.875, 0.125, 0.2297], ["As", 0.625, 0.875, 0.2297], ["As", 0.875, 0.625, 0.2297], ["Ga", 0.0, 0.25, 0.1837], ["Ga", 0.25, 0.0, 0.1837], ["Ga", 0.0, 0.75, 0.1837], ["Ga", 0.25, 0.5, 0.1837], ["Ga", 0.5, 0.25, 0.1837], ["Ga", 0.75, 0.0, 0.1837], ["Ga", 0.5, 0.75, 0.1837], ["Ga", 0.75, 0.5, 0.1837], ["As", 0.125, 0.125, 0.1378], ["As", 0.375, 0.375, 0.1378], ["As", 0.125, 0.625, 0.1378], ["As", 0.375, 0.875, 0.1378], ["As", 0.625, 0.125, 0.1378], ["As", 0.875, 0.375, 0.1378], ["As", 0.625, 0.625, 0.1378], ["As", 0.875, 0.875, 0.1378], ["Ga", 0.9987, 0.0001, 0.0917], ["Ga", 0.2474, 0.2556, 0.0895], ["Ga", 0.0068, 0.4951, 0.092], ["Ga", 0.256, 0.7416, 0.0906], ["Ga", 0.4987, 0.0034, 0.0924], ["Ga", 0.7552, 0.2426, 0.0915], ["Ga", 0.5023, 0.4941, 0.0895], ["Ga", 0.7575, 0.7434, 0.0929], ["As", 0.1337, 0.3885, 0.0395], ["As", 0.3705, 0.1272, 0.0439], ["As", 0.1195, 0.8653, 0.0488], ["As", 0.3844, 0.6187, 0.0391], ["As", 0.6221, 0.3548, 0.0449], ["As", 0.8853, 0.1281, 0.0421], ["As", 0.6395, 0.882, 0.0517], ["As", 0.8883, 0.6215, 0.0467], ["Ga", 0.0039, 0.2644, 0.9943], ["Ga", 0.2599, 0.974, 0.0066], ["Ga", 0.0268, 0.7302, 0.9965], ["Ga", 0.2348, 0.533, 0.9847], ["Ga", 0.5168, 0.2156, 0.9933], ["Ga", 0.7385, 0.0156, 0.0009], ["Ga", 0.5014, 0.7825, 0.0073], ["Ga", 0.777, 0.4696, 0.0114], ["O", 0.7736, 0.9731, 0.945], ["Tb", 0.209, 0.523, 0.4983], ["O", 0.598, 0.0813, 0.9807], ["O", 0.4592, 0.8075, 0.5478], ["O", 0.6615, 0.9358, 0.5979], ["O", 0.1021, 0.1873, 0.9539], ["Zr", 0.4484, 0.4363, 0.7632], ["Tb", 0.8044, 0.6873, 0.7394], ["Tb", 0.6456, 0.7924, 0.554], ["O", 0.7116, 0.9121, 0.8733], ["Tb", 0.6566, 0.9588, 0.8078], ["Tb", 0.7743, 0.3977, 0.9172], ["Zr", 0.9612, 0.5497, 0.8249], ["O", 0.4152, 0.5462, 0.5267], ["O", 0.024, 0.5752, 0.4961], ["Tb", 0.3638, 0.9937, 0.5523], ["Tb", 0.2805, 0.8312, 0.662], ["Zr", 0.1173, 0.0504, 0.7466], ["O", 0.0709, 0.1886, 0.7868], ["Zr", 0.8385, 0.802, 0.903], ["Tb", 0.1565, 0.5379, 0.6409], ["Tb", 0.0007, 0.794, 0.5374], ["Tb", 0.2764, 0.2648, 0.9241], ["O", 0.1297, 0.3473, 0.5336], ["O", 0.341, 0.9258, 0.4818], ["O", 0.7858, 0.4518, 0.5859], ["Tb", 0.8376, 0.6071, 0.6325], ["O", 0.5565, 0.3556, 0.5181], ["O", 0.3493, 0.331, 0.8624], ["O", 0.6065, 0.4093, 0.7971], ["O", 0.2888, 0.0622, 0.7738], ["O", 0.9345, 0.7181, 0.8571], ["O", 0.4393, 0.2548, 0.7741], ["O", 0.917, 0.753, 0.9555], ["O", 0.6661, 0.0155, 0.7306], ["O", 0.4421, 0.1917, 0.5786], ["O", 0.9504, 0.9437, 0.8888], ["Tb", 0.9211, 0.2583, 0.8207], ["O", 0.214, 0.5471, 0.5686], ["Tb", 0.7215, 0.3923, 0.7357], ["O", 0.3819, 0.5921, 0.7259], ["O", 0.2106, 0.7287, 0.5124], ["O", 0.9496, 0.994, 0.7288], ["O", 0.9548, 0.6492, 0.5787], ["Tb", 0.6221, 0.508, 0.5577], ["Tb", 0.6613, 0.8852, 0.6679], ["O", 0.1471, 0.1487, 0.4764], ["Zr", 0.0924, 0.047, 0.905], ["Tb", 0.1911, 0.5929, 0.7585], ["O", 0.6839, 0.525, 0.9648], ["O", 0.1675, 0.987, 0.6836], ["O", 0.8162, 0.0223, 0.6538], ["Tb", 0.8273, 0.0359, 0.5758], ["O", 0.332, 0.3604, 0.4842], ["O", 0.8787, 0.3682, 0.9773], ["Zr", 0.3294, 0.7001, 0.5662], ["O", 0.1929, 0.9622, 0.9517], ["O", 0.3934, 0.6478, 0.9134], ["O", 0.7915, 0.1006, 0.8236], ["O", 0.714, 0.2544, 0.6824], ["O", 0.2231, 0.1175, 0.8698], ["Zr", 0.646, 0.5796, 0.8268], ["Tb", 0.85, 0.298, 0.6289], ["O", 0.5375, 0.4144, 0.7047], ["O", 0.1771, 0.8494, 0.8791], ["O", 0.4481, 0.8812, 0.6981], ["O", 0.5947, 0.4692, 0.8831], ["O", 0.4614, 0.2453, 0.9382], ["Tb", 0.0393, 0.3317, 0.725], ["O", 0.2599, 0.7667, 0.7938], ["O", 0.2572, 0.3561, 0.6307], ["O", 0.8164, 0.8216, 0.5122], ["Tb", 0.3147, 0.9419, 0.8298], ["Zr", 0.0863, 0.1735, 0.541], ["O", 0.2124, 0.1142, 0.5777], ["O", 0.9433, 0.202, 0.5775], ["O", 0.5839, 0.778, 0.9539], ["Tb", 0.478, 0.7491, 0.7569], ["O", 0.8865, 0.4271, 0.8632], ["Tb", 0.3111, 0.5259, 0.8624], ["O", 0.6469, 0.6597, 0.6079], ["Tb", 0.5407, 0.2685, 0.8608], ["Tb", 0.4537, 0.0626, 0.7349], ["O", 0.9854, 0.4499, 0.6279], ["Tb", 0.5614, 0.9701, 0.9192], ["Zr", 0.5935, 0.1942, 0.5399], ["O", 0.2671, 0.8579, 0.5917], ["O", 0.832, 0.7763, 0.6754], ["Zr", 0.2873, 0.8026, 0.928], ["O", 0.139, 0.5971, 0.8397], ["O", 0.7496, 0.16, 0.51], ["O", 0.1898, 0.2129, 0.7193], ["O", 0.5042, 0.4347, 0.6103], ["O", 0.4044, 0.8872, 0.8925], ["O", 0.4175, 0.1406, 0.6715], ["O", 0.4759, 0.9229, 0.7892], ["Tb", 0.9872, 0.8914, 0.6628], ["O", 0.0273, 0.422, 0.7901], ["O", 0.7119, 0.2287, 0.8989], ["Zr", 0.5744, 0.6169, 0.927], ["O", 0.664, 0.6345, 0.5047], ["O", 0.3774, 0.8707, 0.9837], ["O", 0.523, 0.048, 0.5113], ["O", 0.1174, 0.7313, 0.6683], ["O", 0.0005, 0.0129, 0.5169], ["O", 0.2839, 0.4409, 0.7897], ["Zr", 0.0877, 0.7859, 0.8244], ["Tb", 0.3441, 0.3697, 0.5692], ["O", 0.6166, 0.7027, 0.7059], ["O", 0.8132, 0.5242, 0.6984], ["Zr", 0.8225, 0.1133, 0.7103], ["O", 0.5436, 0.0771, 0.8572], ["O", 0.6994, 0.67, 0.8844], ["O", 0.9617, 0.1707, 0.8854], ["O", 0.9588, 0.2084, 0.6783], ["O", 0.6624, 0.7447, 0.7927], ["O", 0.167, 0.6782, 0.9685], ["O", 0.4716, 0.5884, 0.8102], ["O", 0.7944, 0.544, 0.7908], ["O", 0.3518, 0.6585, 0.6307], ["O", 0.1362, 0.4849, 0.7068], ["Zr", 0.8107, 0.0774, 0.8872], ["Tb", 0.9667, 0.4629, 0.5535], ["O", 0.8788, 0.3795, 0.487], ["Tb", 0.5069, 0.5797, 0.6641], ["O", 0.8495, 0.2599, 0.7542], ["Tb", 0.544, 0.2645, 0.6446], ["Tb", 0.2362, 0.1741, 0.6521], ["O", 0.1029, 0.9449, 0.8011], ["O", 0.9585, 0.9027, 0.5933], ["Tb", 0.2585, 0.2439, 0.8029], ["O", 0.6855, 0.2032, 0.5956], ["O", 0.0023, 0.6848, 0.7746], ["O", 0.2499, 0.4525, 0.9333]]}, "definitions": "The barrier for holes is the channel's valence edge less the insulator's, and that for electrons is the insulator's conduction edge less the channel's. By our own rule, the glass's valence edge passes over one filled level for every 20 anions, which in oxides usually puts it 0.2 to 0.7 eV under the highest, and with nitrogen can put it further. Its conduction edge passes over up to as many empty levels that are spread over fewer than ten atoms.", "run_times": ["r²SCAN and HSE06 on the channel's crystal in our DFT code (8 atoms): 46 s on 16 vCPUs (Intel Xeon).", "melt, quench and vibrations of the glass with PET-MAD, 6 runs (98 atoms): 1,712 to 2,643 s each on 4 vCPUs (AMD EPYC).", "r²SCAN relaxation of the glass in our DFT code, 6 runs (98 atoms): 150 to 511 s each on 16 vCPUs (AMD EPYC, Intel Xeon).", "levels of the glass in our DFT code, once with HSE06 and twice with dielectric-dependent PBE0, 6 runs (98 atoms): 192 to 451 s each on 16 vCPUs (AMD EPYC, Intel Xeon).", "melt and quench of the insulator on the channel with PET-MAD, 10 runs (222 atoms): 500 to 1,130 s each on 16 vCPUs (AMD EPYC, Intel Xeon).", "r²SCAN relaxation of the stack in our DFT code, 10 runs (222 atoms): 287 to 617 s each on 16 vCPUs (AMD EPYC, Intel Xeon)."]}